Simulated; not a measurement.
{"material": "Fm-3m HoAs(100) on Pa-3 CoS₂(100)", "family": "joints between two conductors", "design": {"substrate": "CoS2", "film": "HoAs", "fit": 1}, "method": "One abrupt interface between two stoichiometric slabs in vacuum, at 0 K, with the film strained to the substrate. Indices are on the axes of each space group's standard setting. Each crystal was relaxed beforehand in r²SCAN+rVV10 in VASP. The learned potential PET-MAD ranked its faces and endings, and with D3 chose the arrangement, and but for magnetic metals and some other magnets set the film's thinning and inner displacements and each slab's far face, which DFT holds as they are. r²SCAN+rVV10 in our DFT code (PAW, 480 eV, dipole correction) relaxed up to 6 Å on each side of the interface, and the same atoms of each slab alone, for up to three pairs of endings. The values are those of the pair with the highest work of separation less the cost of its two cuts, which is the potential's less what the bare slabs gain in DFT.", "check_against_measurements": {"summary": "The works were compared with published values for 30 pairs. The 6 pairs of solid elements, whose values rest on estimated surface energies, were 0.27 J/m² off (root mean square), but the 24 of a metal on a carbide, nitride or boride, mostly measured as liquid drops and then raised by 28% (the median by which the solid metals' calculated surface energies exceed their liquids' measured surface tensions), were 1.3 J/m² too high on average, and their differences hardly beat predicting none (1.15 against 1.26 J/m²). The work functions of 41 faces, nearly all of elements, were 0.31 eV off, and 0.11 eV too low on average. Works between other compounds, and the distance, are unchecked. About a fifth of the library was added after this comparison: most of its magnets, ordered alloys and semimetals, every crystal of over 24 atoms, and those with Pr, Nd or a noble gas.", "properties": {"work of separation": {"bar": "missed, with an error in a change of 1.18 J/m², against a bar of 0.45 and 1.44 for predicting no change", "least_change_taken_as_resolved": "1.45 J/m²"}, "contact potential": {"bar": "missed, with an error in a change of 0.41 eV, against a bar of 0.30 and 0.82 for predicting no change", "least_change_taken_as_resolved": "0.45 eV"}}}, "known_limit": "Where our DFT code holds a lanthanide's 4f shell in the core, it uses pslibrary's PAW files with an added f projector. That projector was set by agreement with VASP, so a repeat in VASP isn't wholly independent.", "warnings": ["r²SCAN often makes a magnetic metal's moments too large, as it may CoS₂'s.", "The 4f electrons of Ho are held in the core, as for a trivalent atom, by pslibrary's PAW files with an added f projector that was set by agreement with VASP.", "Nothing tests how far the two crystals would react in time, or whether this interface could be grown. Other faces, endings or oxygen contents can give very different values."], "caution": "Some of these results are doubtful; see the notes after them.", "substrate": {"formula": "CoS2", "space_group": "Pa-3", "lattice_lengths_A": [5.504, 5.504, 5.504], "face": "(100)", "cells_in_the_ending": 1, "outer_planes_before_relaxing": "S₂, Co₂ at 0.6 Å, S₂ at 1.2 Å, S₂ at 2.8 Å", "on_the_relaxed_bare_face": "each element's outermost atom lies at a depth of 0.0 Å for S and 0.7 Å for Co", "bare_work_function_eV": 4.79}, "film": {"formula": "HoAs", "space_group": "Fm-3m", "lattice_lengths_A": [5.763, 5.763, 5.763], "face": "(100)", "cells_in_the_ending": 1, "outer_planes_before_relaxing": "HoAs, HoAs at 2.9 Å", "on_the_relaxed_bare_face": "each element's outermost atom lies at a depth of 0.0 Å for As and 0.2 Å for Ho", "note": "The lattice lengths are the unstrained crystal's, and the bare levels the strained film's.", "bare_work_function_eV": 4.04}, "fit": "2 cells of HoAs(100) on 1 of CoS₂(100), with [010] along [010], in 30.3 Å² and 46 atoms; the film is strained by −4.5% and −4.5% in the plane and +1.1% along its normal", "values": {"work_of_separation_J_per_m2": 1.07, "shortest_distance_across_A": 2.79, "contact_potential_eV": -0.75}, "standard_errors": {}, "definitions": {"work_of_separation_J_per_m2": "The energy to part the interface into two relaxed slabs, with the film still strained.", "shortest_distance_across_A": "The shortest distance between an atom of the substrate and one of the film.", "contact_potential_eV": "The film's work function less the substrate's, on the bare faces that join."}, "search": ["the learned potential PET-MAD, with D3's dispersion, relaxed 32 placings, and has a work of separation of 1.13 J/m² for this one", "CoS₂ ends, before relaxing and in one cell of its face, in S₂, Co₂ at 0.6 Å, S₂ at 1.2 Å, S₂ at 2.8 Å", "HoAs ends, before relaxing and in one cell of its face, in HoAs, HoAs at 2.9 Å", "the potential has no spin, and was given Ni in place of Co and Y in place of Ho", "in the search, magnetic CoS₂ kept its bulk's structure throughout"], "other_endings": [], "bonding": "shortest distance across 2.79 Å (Ho–S, the film's atom first); contacts within 1.17 times their covalent radii and 0.7 Å of both atoms' shortest: Ho–S 6.6 per nm² at 2.79 Å", "magnetism": ["bulk CoS₂ is ferromagnetic, with 1.0 µB on Co and 1.0 µB for each formula unit, which came lowest from 6 collinear starts in VASP's r²SCAN before it was relaxed, by 59 meV for each magnetic atom; longer and non-collinear orders weren't tried, and the real crystal's may differ", "in our DFT code's spheres, which differ from VASP's, its magnetic atoms nearest the interface have 1.1 µB on Co, against 1.0 µB on Co at the bare face; inside the slab they have 1.0 µB on Co", "with spins started as in the bulk, the joined cell has 10.2 µB, and its parts 10.0"], "moments_of_the_structures_atoms_bohr_magnetons": [-0.05, -0.05, 1.11, 1.11, -0.04, -0.04, 0.01, 0.01, 0.97, 0.97, -0.02, -0.02, -0.01, -0.01, 1.02, 1.02, -0.01, -0.01, -0.02, -0.02, 1.03, 1.03, 0.0, 0.0, -0.03, -0.03, 1.1, 1.1, -0.02, -0.02, 0.0, 0.0, 0.0, -0.0, 0.01, 0.0, 0.0, 0.01, 0.0, 0.0, 0.0, -0.0, 0.01, 0.0, 0.0, 0.01], "structure": {"cell_A": [[5.504, 0.0, 0.0], [0.0, 5.504, 0.0], [0.0, 0.0, 38.4]], "symbols": "S S Co Co S S S S Co Co S S S S Co Co S S S S Co Co S S S S Co Co S S Ho As Ho As Ho As Ho As Ho As Ho As Ho As Ho As", "substrate_atoms": 30, "positions_from_the_learned_potential_A": [[3.36, 4.9, 7.3], [4.9, 2.15, 7.3], [0.0, 0.0, 7.9], [2.75, 2.75, 7.9], [2.15, 0.6, 8.51], [0.6, 3.36, 8.51], [3.36, 3.36, 10.05], [4.9, 0.6, 10.05], [0.0, 2.75, 10.65], [2.75, 0.0, 10.65], [2.15, 2.15, 11.26], [0.6, 4.9, 11.26], [3.36, 4.9, 12.8], [4.9, 2.15, 12.8], [0.0, 0.0, 13.41], [2.75, 2.75, 13.41], [2.15, 0.6, 14.01], [0.6, 3.36, 14.01], [3.36, 3.36, 15.55], [4.9, 0.6, 15.55], [0.0, 2.75, 16.16], [2.75, 0.0, 16.16], [2.15, 2.15, 16.76], [0.6, 4.9, 16.76], [3.36, 4.9, 18.31], [4.9, 2.15, 18.31], [0.0, 0.0, 18.91], [2.75, 2.75, 18.91], [2.15, 0.6, 19.51], [0.6, 3.36, 19.51], [0.0, 0.56, 30.92], [0.0, 3.32, 31.1], [0.0, 3.31, 28.1], [0.0, 0.56, 28.06], [0.0, 0.57, 25.11], [0.01, 3.32, 25.17], [0.0, 3.32, 22.23], [5.49, 0.57, 22.2], [2.75, 3.32, 30.92], [2.76, 0.56, 31.1], [2.76, 0.56, 28.1], [2.76, 3.32, 28.06], [2.76, 3.32, 25.1], [2.75, 0.57, 25.17], [2.76, 0.57, 22.23], [2.77, 3.32, 22.19]], "relaxed_positions_A": [[3.36, 4.9, 7.3], [4.9, 2.15, 7.3], [0.0, 0.0, 7.9], [2.75, 2.75, 7.9], [2.15, 0.6, 8.51], [0.6, 3.36, 8.51], [3.36, 3.36, 10.05], [4.9, 0.6, 10.05], [0.0, 2.75, 10.65], [2.75, 0.0, 10.65], [2.15, 2.15, 11.26], [0.6, 4.9, 11.26], [3.36, 4.9, 12.8], [4.9, 2.15, 12.8], [0.0, 0.0, 13.41], [2.75, 2.75, 13.41], [2.15, 0.6, 14.01], [0.6, 3.36, 14.01], [3.36, 3.35, 15.57], [4.9, 0.6, 15.57], [-0.01, 2.74, 16.18], [2.76, -0.01, 16.18], [2.14, 2.13, 16.76], [0.61, 4.88, 16.76], [3.39, 4.87, 18.43], [4.87, 2.12, 18.43], [0.03, -0.01, 18.93], [2.73, 2.74, 18.93], [2.12, 0.66, 19.54], [0.63, 3.42, 19.54], [0.0, 0.56, 30.86], [0.0, 3.31, 31.05], [0.0, 3.31, 28.04], [0.0, 0.56, 28.01], [0.0, 0.56, 25.09], [0.01, 3.31, 25.15], [0.01, 3.32, 22.26], [5.48, 0.57, 22.14], [2.75, 3.31, 30.86], [2.75, 0.56, 31.05], [2.76, 0.56, 28.04], [2.76, 3.31, 28.01], [2.76, 3.31, 25.09], [2.75, 0.56, 25.15], [2.75, 0.57, 22.26], [2.78, 3.32, 22.13]], "largest_force_eV_per_A": 0.031}, "notes_on_the_results": {"warnings": ["HoAs has few states at its Fermi level, which its faces, strain or doping can therefore move, and it's calculated without spin–orbit coupling."]}, "run_times": ["structure search with the learned potential PET-MAD and D3 (46 atoms): 82 s on 16 vCPUs (AMD EPYC).", "r²SCAN+rVV10 relaxation of a slab in our DFT code, 3 runs (16 to 46 atoms): 45 to 446 s each on 16 vCPUs (AMD EPYC, Intel Xeon).", "r²SCAN+rVV10 single point of a slab in our DFT code (46 atoms): 191 s on 60 vCPUs (AMD EPYC).", "r²SCAN+rVV10 single point of a slab in our DFT code, 2 runs (16 to 30 atoms): 86 to 361 s each on 16 vCPUs (Intel Xeon)."]}